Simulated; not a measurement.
{"formula": "In5As3Se3", "space_group": "Pmm2", "property": "Seebeck coefficient against doping and temperature", "of": {"carriers": "electrons"}, "method": {"name": "Boltzmann equation at a constant relaxation time, on HSE06's bands with spin–orbit coupling, as our own script fitted them to its levels and r²SCAN's", "program": "The DFT code and BoltzTraP2 26.3.1", "known_error": "In our tests on 16 doped crystals with gaps under 1 eV in r²SCAN, it missed 66 measured coefficients by 20 μV/K in the median, and nine in ten by under 70. Our checks add no k-points between the lines that a note describes, so a value can occasionally be off by several times what they show, above all where many bands cross near an edge, as in a supercell."}, "notes": ["Each mass is that of one parabolic band with as many electrons and the same conductivity or Seebeck coefficient. Those are of the electrons alone, and count the undoped crystal's own among them.", "The values without an axis are for grains of all orientations side by side.", "While one sign of carrier conducts, the coefficient depends on how the relaxation time changes with energy, and not on its length. The second set of values has scattering in proportion to the density of states, which in doped crystals missed measurements by more, nearly always falling short, and sometimes had the wrong sign.", "The highest power factor is sought among the dopings of 10¹⁷ to 10²¹ per cm³ that give the coefficient the carriers' own sign, and leave the Fermi level within 0.5 eV of the gap.", "Doping only moves the Fermi level in the static crystal's bands, which is crude at 10²¹ per cm³. Phonon drag and polarons are left out, and whether the crystal can be so doped or so heated isn't calculated."], "caution": "Some of these results are doubtful; see the notes after them.", "structure": {"cell": {"a": 4.221, "b": 12.622, "c": 5.993}, "sites": [["In", "1a", 0, 0, 0], ["In", "2g", 0, 0.3454, 0.0093], ["In", "2h", 0.5, 0.1721, 0.5038], ["As", "1c", 0.5, 0, 0.2573], ["As", "2g", 0, 0.1735, 0.7608], ["Se", "1b", 0, 0.5, 0.7416], ["Se", "2h", 0.5, 0.351, 0.2812]], "relaxed_in": "r²SCAN+rVV10", "starting_structure": "a calculated one, made by putting other elements into a structure from the Materials Project or the Crystallography Open Database and relaxing it with the learned potential PET-OMat"}, "values": {"net_doping_per_cm3": [1e+18, 1e+19, 1e+20, 1e+21], "seebeck_coefficient_microvolt_per_K": {"300 K": [-193, -63, null, null], "600 K": [-283, -118, null, null], "900 K": [-338, -164, null, null]}, "seebeck_coefficient_with_scattering_by_density_of_states_microvolt_per_K": {"300 K": [-145, -29, null, null], "600 K": [-224, -66, null, null], "900 K": [-274, -100, null, null]}, "seebeck_coefficient_by_axis_microvolt_per_K": {"a": {"300 K": [-193, -62, null, null], "600 K": [-282, -118, null, null], "900 K": [-335, -164, null, null]}, "b": {"300 K": [-194, -63, null, null], "600 K": [-283, -118, null, null], "900 K": [-340, -163, null, null]}, "c": {"300 K": [-194, -64, null, null], "600 K": [-284, -120, null, null], "900 K": [-341, -166, null, null]}}, "conductivity_over_relaxation_time_1e18_per_ohm_m_s": {"300 K": [0.28, 2.4, null, null], "600 K": [0.26, 2.2, null, null], "900 K": [0.23, 2.1, null, null]}, "conductivity_over_relaxation_time_by_axis_1e18_per_ohm_m_s": {"a": {"300 K": [0.32, 2.7, null, null], "600 K": [0.29, 2.5, null, null], "900 K": [0.26, 2.3, null, null]}, "b": {"300 K": [0.28, 2.3, null, null], "600 K": [0.25, 2.2, null, null], "900 K": [0.23, 2.0, null, null]}, "c": {"300 K": [0.25, 2.1, null, null], "600 K": [0.23, 2.0, null, null], "900 K": [0.21, 1.9, null, null]}}, "undoped_seebeck_coefficient_microvolt_per_K": {"600 K": -585, "900 K": -394}, "undoped_seebeck_coefficient_with_scattering_by_density_of_states_microvolt_per_K": {"600 K": -685, "900 K": -445}, "undoped_seebeck_coefficient_by_axis_microvolt_per_K": {"a": {"600 K": -416, "900 K": -269}, "b": {"600 K": -745, "900 K": -508}, "c": {"600 K": -666, "900 K": -455}}, "undoped_conductivity_over_relaxation_time_1e18_per_ohm_m_s": {"600 K": 0.0012, "900 K": 0.033}, "undoped_conductivity_over_relaxation_time_by_axis_1e18_per_ohm_m_s": {"a": {"600 K": 0.0015, "900 K": 0.042}, "b": {"600 K": 0.0011, "900 K": 0.03}, "c": {"600 K": 0.001, "900 K": 0.029}}, "undoped_carriers_of_each_sign_per_cm3": {"600 K": 4300000000000000.0, "900 K": 1.3e+17}, "fermi_level_above_the_conduction_band_bottom_eV": {"300 K": [0.02, 0.16, null, null], "600 K": [-0.03, 0.14, null, null], "900 K": [-0.11, 0.11, null, null]}, "conductivity_mass_in_electron_masses": {"300 K": [0.099, 0.12, null, null], "600 K": [0.11, 0.13, null, null], "900 K": [0.12, 0.14, null, null]}, "seebeck_mass_in_electron_masses": {"300 K": [0.091, 0.099, null, null], "600 K": [0.096, 0.1, null, null], "900 K": [0.1, 0.11, null, null]}, "highest_power_factor_over_relaxation_time_1e10_W_per_m_K2_s": {"300 K": 1.2, "600 K": 3.2, "900 K": 5.7}, "doping_at_that_power_factor_per_cm3": {"300 K": 2e+18, "600 K": 8e+18, "900 K": 2e+19}, "seebeck_coefficient_at_that_power_factor_microvolt_per_K": {"300 K": -132, "600 K": -134, "900 K": -135}, "gap_of_these_bands_eV": 0.85}, "ground_state": {"method": "r²SCAN+rVV10", "program": "dft", "energy_above_hull_meV_per_atom": 15, "magnetic_order": "none"}, "notes_on_the_results": {"notes": ["The bands are r²SCAN's, corrected by a fit to HSE06's own levels at 38 k-points. Near the edges the fit misses a point that is left out of it by about 3 meV, on average.", "The bands have a gap of 0.85 eV, against a gap of 0.42 eV in r²SCAN with spin–orbit coupling. HSE06 was made self-consistent on a thin k-mesh, which can widen a narrow gap by about 0.05 eV.", "The sums count the calculated bands' states within 1.2 eV of the band edges, with BoltzTraP2's limit on the Fermi function's argument (fd._FD_XMAX) set to 60. For the second set, our script finds the mean squared velocity at each energy in bins of 0.005 meV, on up to eight randomly shifted k-meshes.", "BoltzTraP2 interpolated the bands from 236 k-points that symmetry leaves distinct, and misses further points near the edges by about 1 meV. The crystal's lattice planes lie up to 12.6 Å apart, so each k-point near a band edge was put on a line of 12 across the zone, at right angles to those planes. As a check, the sums were repeated with lines of half as many, and with a Fourier series that is smoother from one line to the next, each time with other random shifts. That changes the given tables of Seebeck coefficients and conductivities by 2% or less, with a coefficient's size taken as at least 86 μV/K and at most 500.", "The undoped values hang on the gap, and the coefficient above all on the assumption that electrons and holes have the same relaxation time. At 600 K they hold only for a perfect crystal, since a real one's defects can outnumber so few carriers. At 300 K so few carriers cross the gap that they aren't given.", "A null Seebeck coefficient at one doping is where the Fermi level would lie over 0.5 eV beyond the gap, which wasn't calculated.", "The remaining notes are on the crystal's structure and ground state.", "In r²SCAN+rVV10, a gap as narrow as this crystal's is often half the real one, or less."]}, "run_times": {"this_property": ["r²SCAN single point, 2 runs (11 atoms): 13 s (32 k-points) and 19 s (150 k-points) on 4 vCPUs.", "r²SCAN single point with band energies, 2 runs (11 atoms, 72 k-points): 14 s (bands at 15 k-points) and 39 s (bands at 101 k-points) on 4 vCPUs.", "r²SCAN+SOC single point with band energies, 8 runs (11 atoms, 64 k-points): from 32 s (bands at 10 k-points) to 3.2 min (bands at 65 k-points) on 16 vCPUs, summing to 11 min.", "Gaussian-process model of a hybrid's correction to the bands, 3 runs: 2 s each on 4 vCPUs (AMD EPYC), summing to 6 s.", "HSE06+SOC single point with band energies, 3 runs (11 atoms, 18 k-points, light settings): from 2.7 min (bands at 9 k-points) to 4.1 min (bands at 12 k-points) on 32 vCPUs (AMD EPYC), summing to 9.8 min.", "BoltzTraP2, band interpolation and Boltzmann transport, 3 runs (11 atoms, 14 bands): from 24 s (236 irreducible k-points) to 47 s (188 irreducible k-points) on 4 vCPUs (AMD EPYC), summing to 1.8 min.", "Together these used 8.3 vCPU-hours."]}}